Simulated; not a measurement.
{"formula": "KCuAsCl6", "space_group": "C2", "property": "effective masses", "method": {"name": "r²SCAN+rVV10 without spin–orbit coupling or phonons, as the bare bands' conductivity masses, averaged over each edge's carriers at 300 K", "program": "The DFT code and BoltzTraP2 26.3.1"}, "notes": ["A carrier's mass is the harmonic mean over directions.", "The distance to the next band is the least at one k-point, among the states within 0.1 eV of the edge.", "The moments are held in their order, which a real crystal may have lost at 300 K. Another order, even of nearly the same energy, can halve or double a heavy mass.", "The remaining notes are on the crystal's structure and ground state.", "r²SCAN binds monovalent Cu in halides too weakly against divalent Cu and the metal, by 0.3 to 0.5 eV for each Cu atom in our tests against measurement. So it makes the real CuCl, CuBr and CuI unstable, and halides with less Cu too stable.", "Without a U, the gap in r²SCAN+rVV10 of a compound with moments on an open d shell can be several times too narrow.", "r²SCAN+rVV10 can choose the wrong magnetic order, or give one to a crystal that really has none."], "caution": "Some of these results are doubtful; see the notes after them.", "structure": {"cell": {"a": 6.774, "b": 10.902, "c": 6.527, "beta": 96.16}, "sites": [["K", "2a", 0, 0, 0], ["Cu", "2b", 0, 0.691, 0.5], ["As", "2b", 0, 0.3467, 0.5], ["Cl", "4c", 0.1123, 0.5477, 0.735], ["Cl", "4c", 0.1604, 0.2119, 0.7354], ["Cl", "4c", 0.1876, 0.8409, 0.6816]], "relaxed_in": "r²SCAN+rVV10", "starting_structure": "a calculated one from the Alexandria database"}, "values": {"electron_mass_mₑ": 8.9, "electron_masses_by_direction_mₑ": {"at 14° from the normal to the bc plane": 5.6, "at 14° from c": 9.4, "along b": 18}, "electron_density_of_states_mass_mₑ": 5.2, "effective_density_of_conduction_states_at_300_K_per_cm3": 3e+20, "distance_to_the_next_conduction_band_of_its_spin_eV": 2.4, "hole_mass_mₑ": 5.1, "hole_masses_by_direction_mₑ": {"along [101]": 3.2, "along b": 4.7, "at 2° from [10−1]": 18}, "hole_density_of_states_mass_mₑ": 4.6, "effective_density_of_valence_states_at_300_K_per_cm3": 2.5e+20, "distance_to_the_next_valence_band_of_its_spin_eV": 0.02}, "ground_state": {"method": "r²SCAN+rVV10", "program": "dft", "energy_above_hull_meV_per_atom": 65, "magnetic_order": "antiferromagnetic"}, "notes_on_the_results": {"notes": ["The gap of these bands, 1.05 eV, is well under HSE06's, 2.28, but HSE06 can overstate the gaps of such compounds, so either may be the nearer.", "The magnetic cell is twice as large as the crystal's primitive cell. That folds the bands, so the next band can be the same one, brought from another wavevector."], "on_the_method": {"known_error": "We have no test on magnets or on bands as narrow as its electrons' and holes', whose masses depend strongly on the functional, and whose real carriers often hop as small polarons."}}, "run_times": {"this_property": ["r²SCAN+rVV10 single point with band energies, 6 runs (18 atoms, 90 k-points, spin-polarised): from 22 s (bands at 5 k-points) to 2.3 min (bands at 320 k-points) on 16 vCPUs, summing to 6.5 min.", "BoltzTraP2, band interpolation and Boltzmann transport (18 atoms, 10 bands, 287 irreducible k-points): 16 s on 4 vCPUs (AMD EPYC).", "Together these used 1.8 vCPU-hours."]}}